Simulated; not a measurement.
{"formula": "MgNb2Ir2", "space_group": "P4/mbm", "property": "optical response and colour of a metal", "method": {"name": "r²SCAN", "program": "dft", "known_error": "In our tests on 21 metals, its reflectance near 633 nm missed the measured one by 4 percentage points in the median, but by 19 to 28 in copper, TiN and AuAl₂, and in an earlier test by 38 in VN."}, "notes": ["The spectrum is that of independent particles, without local fields or spin–orbit coupling. The free electrons' damping isn't calculated, but taken as 0.1 eV. The transitions between bands are smeared by 0.1 eV, and their lifetimes, which would smooth peaks and dips, are left out.", "A reflectance is a flat surface's at normal incidence, and the colour is that of its mirror reflection in daylight. They and ε are means over polarisations. The film is free-standing and has that mean ε, and the sunlight is AM1.5G. The sphere is far smaller than the wavelength, and a value for a range is a mean over photon energy.", "The lowest plasmon is taken as the first energy at which ε₁ rises through zero with an ε₂ under 2, or under 5 if that zero is sharp. The strongest peak of energy loss can lie far higher. Over 8 eV ε₁ often grazes zero, so the plasmon can be many eV wide, and another zero could have counted. Its energy hasn't been tested against measurement."], "values": {"unscreened_plasma_energy_of_free_electrons_eV": 3.58, "least_unscreened_plasma_energy_over_polarisations_eV": 3.38, "polarisation_of_plasmon_and_onset": "along c", "lowest_plasmon_eV": 13.6, "interband_onset_eV": null, "reflectance_percent": {"450 nm": 54, "550 nm": 54, "633 nm": 54, "650 nm": 54}, "permittivity_at_633_nm": {"ε1": 6.1, "ε2": 26}, "interband_ε2": {"0.5 eV": 53, "0.75 eV": 39, "1 eV": 32, "1.25 eV": 36, "1.5 eV": 32, "2 eV": 26, "3 eV": 18, "5 eV": 15}, "colour_CIELAB": {"L*": 78, "a*": 0, "b*": 1, "C*": 1}, "sunlight_absorbed_by_an_opaque_piece_percent": 43, "daylight_through_a_10_nm_film_percent": 18, "width_of_hyperbolic_range_eV": 0.0, "absorption_of_a_small_sphere_in_water_um2_per_um3": {"400 to 700 nm": 11, "700 to 1350 nm": 4.0}, "mean_interband_ε2_from_800_to_2500_nm": 37}, "structure": {"cell": {"a": 7.651, "c": 2.954}, "sites": [["Mg", "2a", 0, 0, 0], ["Nb", "4h", 0.164, 0.664, 0.5], ["Ir", "4g", 0.3693, 0.8693, 0]], "relaxed_in": "r²SCAN", "starting_structure": "a calculated one from the Alexandria database"}, "ground_state": {"method": "r²SCAN", "program": "dft", "energy_above_hull_meV_per_atom": 82, "magnetic_order": "none"}, "notes_on_the_results": {"notes": ["The free electrons' plasma energy is 3.58 eV (3.4 across c and 3.9 along c). The plasmon is given for light polarised along c, where the crystal conducts best. That polarisation's ε₁ first rises through zero at 0.69 eV, but with an ε₂ of 46 that is too damped to count as a plasmon. The lowest zero that is sharp, or has little loss, is the plasmon at 13.60 eV.", "For light polarised along c, the ε₂ of the transitions between bands is already over 1 at 0.3 eV, the lowest energy that is looked at, so no onset is given. A clear window, in which it stays under 1 just above the plasmon, is looked for only where the plasmon lies under 5 eV.", "At 633 nm, depending on the polarisation, it reflects 51% across c and 59% along c, a contrast of 8 points.", "The absorption of a small sphere of it in water has no strong, clear peak between 0.5 and 5 eV, but rises to 33 μm² per μm³ by 5 eV. The sphere's plasmon needs ε₁ near −3.5 and a small ε₂.", "From 3.41 eV to 4.06 eV, ε₁ is negative for one polarisation and positive for another, and that is the widest of several such stretches. But to count as hyperbolic it has to be larger in size than ε₂ in both, and no such range is 0.05 eV wide. Within that stretch it comes nearest at 3.76 eV, where ε is 3.2 + 17i across c and −1.7 + 18i along c."]}, "run_times": {"this_property": ["r²SCAN single point with independent-particle optics (10 atoms, 320 k-points, 160-point k-mesh for the optics, 165 bands, k·p interpolation between the k-points): 88 s on 4 vCPUs (AMD EPYC)."]}}